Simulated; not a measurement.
{"formula": "Rb2HfS4", "space_group": "Pbca", "property": "refractive index and optical absorption", "method": {"name": "r²SCAN+rVV10 by independent particles, moved to HSE06's gap, without excitons, local fields, phonons or spin–orbit coupling", "program": "dft", "known_error": "In our tests on 54 crystals with direct gaps over 1.2 eV, it missed the refractive index measured below the gap by 3% on average, while Abbe numbers were about a quarter too high, and absorption near the edge was often only half the measured."}, "notes": ["The onsets share the error of HSE06's gap. In our tests on 150 semiconductors to which it gave 1 to 4 eV, HSE06 missed the measured gap by 0.3 eV on average, and was up to about 1 eV too narrow in ionic ones.", "The remaining notes are on the crystal's structure and ground state.", "The gap in r²SCAN+rVV10 is typically 20 to 30% too narrow, by our tests."], "structure": {"cell": {"a": 6.682, "b": 23.463, "c": 9.757}, "sites": [["Rb", "8c", 0.0405, 0.1977, 0.069], ["Rb", "8c", 0.1915, 0.5346, 0.3556], ["Hf", "8c", 0.0333, 0.1317, 0.673], ["S", "8c", 0.0463, 0.1593, 0.4167], ["S", "8c", 0.1308, 0.587, 0.0394], ["S", "8c", 0.1512, 0.5688, 0.6674], ["S", "8c", 0.2323, 0.7033, 0.7708]], "relaxed_in": "r²SCAN+rVV10", "starting_structure": "a calculated one from the Materials Project"}, "values": {"refractive_index_at_long_wavelengths": 2.16, "electronic_permittivity": 4.65, "refractive_index_at_589_nm": 2.28, "refractive_index_at_589_nm_by_polarisation": {"along a": 2.37, "along b": 2.27, "along c": 2.18}, "birefringence_at_long_wavelengths": 0.133, "birefringence_at_589_nm": 0.191, "abbe_number": 11, "onset_of_direct_absorption_at_1_per_μm_eV": 3.12, "onset_above_band_gap_eV": 0.05, "onset_of_direct_absorption_at_10_per_μm_eV": 3.27, "direct_absorption_at_589_nm_per_μm": 0, "efficiency_of_an_ideal_solar_cell_0.5_μm_thick_by_direct_absorption_percent": 3.2}, "ground_state": {"method": "r²SCAN+rVV10", "program": "dft", "energy_above_hull_meV_per_atom": 0, "magnetic_order": "none"}, "notes_on_the_results": {"notes": ["Every transition is moved up by 0.64 eV, which makes the least direct gap 3.11 eV, as in HSE06. The band gap in HSE06 is 3.07 eV, and without phonons nothing is absorbed between the two.", "The transition across r²SCAN+rVV10's least direct gap, at Γ, is weak: its Kane energy 2|p|²/m is 0.51 eV, as a mean over polarisations (1.4 along a, 0.02 along b and 0.10 along c). Several states lie at each end, and the Kane energy is summed over those at one end. The first transition at that point whose mean Kane energy is 1 eV or more lies 0.17 eV higher.", "Some polarisation reaches 1 per μm at 3.11 eV, and at 3.28 eV all of them do, a spread of 0.17 eV. By axis, it is first reached at 3.11 eV along a, 3.28 eV along b and 3.22 eV along c.", "Up to 10 eV, the mean ε₂, smoothed by 0.1 eV, has peaks of 4.2 at 4.3 eV and 7.3 at 7.7 eV.", "Sunlight (AM1.5G) offers 1.5 mA/cm² above the band gap of 3.07 eV, of which a film 500 nm thick on a mirror, with no reflection at its front, absorbs 1.3. With only the radiative loss of a perfect absorber with that gap, a film's efficiency would be 3.2%."]}, "run_times": {"this_property": ["HSE06 single point with band energies (56 atoms, 4 k-points, bands at 7 k-points): 2.0 min on 32 vCPUs (AMD EPYC).", "r²SCAN+rVV10 single point with independent-particle optics (56 atoms, 12 k-points, 6-point k-mesh for the optics, 583 bands, k·p interpolation between the k-points): 4.3 min on 16 vCPUs (Intel Xeon).", "r²SCAN+rVV10 single point with independent-particle optics (56 atoms, 12 k-points, 1 k-point for the optics, 140 empty bands): 1.8 min on 16 vCPUs (Intel Xeon).", "Together these used 2.7 vCPU-hours."]}}